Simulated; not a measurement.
{"formula": "Hf3CrAl3Ge2", "space_group": "P-62m", "property": "a calculation that gave no result", "of": {"calculation": "the spins' linear response", "settings": {"transition": "Néel", "functional": "r2SCAN"}}, "method": {"name": "the spins' linear response, for the crystal as relaxed in r²SCAN", "program": "dft"}, "notes": ["The remaining notes are on the crystal's structure and ground state.", "r²SCAN puts the magnetic metals Cr, Fe and Co too low in energy beside many of their compounds, so one that has been made can seem unstable, most of all where that element is among its competing phases.", "r²SCAN can give a metal moments that are too large, or that the real one lacks, and can choose the wrong order."], "structure": {"cell": {"a": 6.605, "c": 4.033}, "sites": [["Hf", "3f", 0.42, 0, 0], ["Cr", "1a", 0, 0, 0], ["Al", "3g", 0.7648, 0, 0.5], ["Ge", "2d", "1/3", "2/3", 0.5]], "relaxed_in": "r²SCAN", "starting_structure": "a calculated one from the Alexandria database"}, "ground_state": {"method": "r²SCAN", "program": "dft", "energy_above_hull_meV_per_atom": 103, "magnetic_order": "antiferromagnetic"}, "notes_on_the_results": {"notes": ["The calculation in r²SCAN gave no ordering temperature. The response couldn't be completed, as happens where a moment dies on the finer mesh or the state is unstable, so there are no values."]}, "run_times": {"this_calculation": ["r²SCAN single point (18 atoms, 4×4×4 k-mesh, spin-polarised, light settings): 13 s on 4 vCPUs (AMD EPYC).", "r²SCAN single point with exchange couplings, stopped by an error (18 atoms, 384 k-points, spin-polarised): 13 min on 16 vCPUs (AMD EPYC).", "Together these used 3.5 vCPU-hours."]}}